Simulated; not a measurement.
{"formula": "LiLaPH", "space_group": "P4/nmm", "property": "band gap", "method": {"name": "HSE06, without phonons or spin–orbit coupling, but for the values that name the coupling", "program": "dft", "known_error": "In our tests on 27 semiconductors to which it gave under 1 eV, HSE06 missed the measured gap by 0.2 eV on average."}, "values": {"band_gap_eV": 0.94, "gap_type": "indirect", "valence_top_at": "Z", "conduction_bottom_at": "Γ", "least_direct_gap_eV": 1.01, "least_direct_gap_at": "Z", "band_gap_with_spin_orbit_eV": 0.94}, "structure": {"origin_choice": 2, "cell": {"a": 4.02, "c": 8.36}, "sites": [["Li", "2a", 0.75, 0.25, 0], ["La", "2c", 0.25, 0.25, 0.3281], ["P", "2c", 0.25, 0.25, 0.8111], ["H", "2b", 0.75, 0.25, 0.5]], "relaxed_in": "r²SCAN", "starting_structure": "a calculated one from the Alexandria database"}, "ground_state": {"method": "r²SCAN", "program": "dft", "energy_above_hull_meV_per_atom": 5, "band_gap_eV": 0.77, "magnetic_order": "none"}, "notes_on_the_results": {"notes": ["Spin–orbit coupling doesn't change the gap in r²SCAN on this structure, and so is taken not to change HSE06's."]}, "run_times": {"this_property": ["HSE06 single point with band energies (8 atoms, 128 k-points, bands at 2 k-points): 18 s on 16 vCPUs (Intel Xeon).", "r²SCAN+SOC single point with band energies (8 atoms, 100 k-points, with a search for the band edges over many further k-points): 7 s on 16 vCPUs (Intel Xeon).", "Together these used 6.7 vCPU-minutes.", "Of these, the runs added for a study of the band edges with spin–orbit coupling (methods run: r²SCAN+SOC) used 1.9 vCPU-minutes.", "A calculation may also rest on runs that weren't added for it."]}}